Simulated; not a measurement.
{"formula": "Ba5As3", "space_group": "P6_3/mcm", "property": "surface energy and band edges", "of": {"face": "(1 1 -2 0)", "termination": "half a plane of Ba, with As at 1.02 Å beneath it as cut"}, "method": {"name": "r²SCAN+rVV10 on a slab", "program": "dft"}, "notes": ["The cut leaves half of one plane on each side, and a face that ends in a whole plane can have very different values.", "The cut breaks 14.4 Ba–As (3.27 to 3.48 Å) bonds per nm², for the two new faces together.", "The slab is bare and stoichiometric. A learned potential (PET-OMat) chose its cut and starting positions, from which r²SCAN+rVV10 relaxed it, with its middle held.", "The remaining notes are on the crystal's structure and ground state.", "r²SCAN+rVV10 can choose the wrong magnetic order, or give one to a crystal that really has none."], "caution": "Some of these results are doubtful; see the notes after them.", "values": {"surface_energy_J_per_m2": null, "ionisation_energy_eV": null, "electron_affinity_eV": null}, "structure": {"cell": {"a": 9.472, "c": 7.598}, "sites": [["Ba", "4d", "1/3", "2/3", 0], ["Ba", "6g", 0.2574, 0, 0.25], ["As", "6g", 0.6079, 0, 0.25]], "relaxed_in": "r²SCAN+rVV10", "starting_structure": "a calculated one from the Materials Project", "slab": {"atoms": 80, "thickness_A": 23.7, "surface_cell": {"a": 7.6, "b": 16.41, "gamma": 90.0}}}, "ground_state": {"method": "r²SCAN+rVV10", "program": "dft", "energy_above_hull_meV_per_atom": 0, "magnetic_order": "ferromagnetic", "kind_of_order_is_decided_in_this_method": false}, "notes_on_the_results": {"notes": ["More than 3.5 Å below the face, neighbouring atoms move 0.5 Å against each other as the slab relaxes, so it may no longer be a piece of this crystal. So its figures are unreliable, and none is given as a value.", "The remaining notes are on the crystal's structure and ground state.", "The magnetic order is undecided, since a rougher run with opposed spins, which are slight within the atomic spheres, ended near or below parallel spins and wasn't followed up.", "In r²SCAN+rVV10, a gap as narrow as this crystal's is often half the real one, or less."], "on_the_method": {"known_error": "None applies, since it gives no value."}}, "run_times": {"this_property": ["The learned potential PET-OMat, first guess at the structure, which DFT may not use (16 atoms): 9 s on 4 vCPUs (AMD EPYC).", "The learned potential PET-OMat, screening and relaxations of candidate slabs, 4 runs (at most 96 atoms): from 75 s (1 face) to 7.0 min (12 faces) on 16 vCPUs, summing to 12 min.", "r²SCAN+rVV10 single point, 20 runs (spin-polarised): from 21 s (16 atoms, 63 k-points) to 4.2 min (48 atoms, 30 k-points, cell with vacuum) on 16 vCPUs (AMD EPYC), summing to 33 min.", "r²SCAN+rVV10 single point (16 atoms, 45 k-points, spin-polarised): 29 s on 4 vCPUs (AMD EPYC).", "r²SCAN+rVV10 single point, 4 runs (spin-polarised, cell with vacuum): from 4.0 min (96 atoms, 24 k-points) to 7.5 min (80 atoms, 32 k-points) on 32 vCPUs (AMD EPYC), summing to 20 min.", "r²SCAN+rVV10 relaxation in a fixed cell, 11 runs (spin-polarised, cell with vacuum): from 39 s (32 atoms, 16 k-points, 2 steps) to 8.0 min (80 atoms, 6 k-points, 5 steps) on 16 vCPUs (AMD EPYC), summing to 32 min.", "r²SCAN+rVV10 relaxation in a fixed cell (80 atoms, 15 k-points, spin-polarised, cell with vacuum, 4 steps): 6.2 min on 32 vCPUs (AMD EPYC).", "HSE06 single point with band energies, 2 runs (16 atoms, 3×3×3 k-mesh, spin-polarised): 94 s (bands at 3 k-points) and 1.8 min (bands at 4 k-points) on 16 vCPUs (AMD EPYC).", "r²SCAN+rVV10 single point with band energies, 2 runs (16 atoms, bands at 1 k-point, spin-polarised): 24 s (3×3×3 k-mesh) and 32 s (36 k-points) on 4 vCPUs (AMD EPYC).", "HSE06 single point, unfinished (32 atoms, 9 k-points, spin-polarised, cell with vacuum): 5.0 h on 16 vCPUs (AMD EPYC).", "HSE06 single point, 2 runs (32 atoms, 6 k-points, spin-polarised, cell with vacuum): 34 to 43 min each on 32 vCPUs (AMD EPYC).", "Together these used 156 vCPU-hours.", "These runs were for 6 cuts of its faces together."]}}